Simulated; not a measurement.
{"formula": "LiAgCl2", "space_group": "I-42d", "property": "Bader charges", "method": {"name": "r²SCAN, with Bader's analysis of the density", "program": "our DFT code", "known_error": "In our tests on over 100 crystals, our DFT code's and VASP's mean charges of an element differed by 0.01 e in the median, and by about 0.3 e at most, in perchlorates, where our DFT code's match a calculation with all the electrons."}, "notes": ["A Bader charge is not an oxidation state: in a salt it's usually smaller, and in an alloy it also counts how the atoms share the space.", "Our own script averages the atoms' charges, and gives any maximum of the density on a bond between two like atoms of a non-metal or metalloid to those atoms.", "The remaining notes are on the crystal's structure and ground state.", "r²SCAN puts Cu's and Ag's filled d levels too high, so such a compound's gap is typically 1 to 2 eV too narrow, and can close."], "structure": {"cell": {"a": 5.793, "c": 11.072}, "sites": [["Li", "4a", 0, 0, 0], ["Ag", "4b", 0, 0, 0.5], ["Cl", "8d", 0.2148, 0.25, 0.125]], "relaxed_in": "r²SCAN", "starting_structure": "a calculated one from the Open Quantum Materials Database"}, "values": {"mean_charges_e": {"Li": 0.9, "Ag": 0.58, "Cl": -0.74}, "mean_basin_volumes_Å3": {"Li": 3.6, "Ag": 24.0, "Cl": 32.6}}, "ground_state": {"method": "r²SCAN", "program": "our DFT code", "energy_above_hull_meV_per_atom": 24, "magnetic_order": "none"}, "run_times": {"this_property": ["Our DFT code, r²SCAN single point with Bader charges (8 atoms, 200 k-points): 14 s on 4 vCPUs (Intel Xeon)."]}}